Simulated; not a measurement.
{"formula": "SrAuF4", "space_group": "I4/mcm", "property": "effective masses", "method": {"name": "r²SCAN without spin–orbit coupling or phonons, as the bare bands' conductivity masses, averaged over each edge's carriers at 300 K", "program": "The DFT code and BoltzTraP2 26.3.1"}, "notes": ["A carrier's mass is the harmonic mean over directions.", "The distance to the next band is the least at one k-point, among the states within 0.1 eV of the edge.", "Spin–orbit coupling on its heavy atoms can change the masses markedly.", "Spin–orbit coupling splits a degenerate valence top, and can make the holes' density-of-states mass lighter.", "The moments are held in their order, which a real crystal may have lost at 300 K. Another order, even of nearly the same energy, can halve or double a heavy mass.", "Values are capped at 50 mₑ. A heavier mass is only rough, and the interpolation's noise can make it far too light.", "The remaining notes are on the crystal's structure and ground state.", "With spin–orbit coupling a gap in r²SCAN is usually too narrow, so it needn't be nearer the real one than the gap without.", "r²SCAN can choose the wrong magnetic order, or give one to a crystal that really has none."], "caution": "Some of these results are doubtful; see the notes after them.", "values": {"electron_mass_mₑ": 43, "electron_masses_by_direction_mₑ": {"in the ab plane": "over 50", "along c": 32}, "electron_density_of_states_mass_mₑ": 26, "effective_density_of_conduction_states_at_300_K_per_cm3": 3.3e+21, "distance_to_the_next_conduction_band_of_its_spin_eV": 0.0, "hole_mass_mₑ": 41, "hole_masses_by_direction_mₑ": {"in the ab plane": 30, "along c": "over 50"}, "hole_density_of_states_mass_mₑ": 22, "effective_density_of_valence_states_at_300_K_per_cm3": 2.6e+21, "distance_to_the_next_valence_band_of_its_spin_eV": 0.0}, "structure": {"cell": {"a": 5.825, "c": 11.212}, "sites": [["Sr", "4a", 0, 0, 0.25], ["Au", "4d", 0, 0.5, 0], ["F", "16l", 0.181, 0.681, 0.1336]], "relaxed_in": "r²SCAN", "starting_structure": "a calculated one from the Alexandria database"}, "ground_state": {"method": "r²SCAN", "program": "dft", "energy_above_hull_meV_per_atom": 56, "magnetic_order": "antiferromagnetic"}, "notes_on_the_results": {"notes": ["Electrons: 52 mₑ in the ab plane and 32.4 along c, with a harmonic mean of 43.1. Their density-of-states mass, with all bands and valleys, is 26.1 mₑ. Two bands of one spin meet at the edge, to within 5 meV.", "Holes: 30.1 mₑ in the ab plane and 150 along c, with a harmonic mean of 41.1. Their density-of-states mass, with all bands and valleys, is 22.2 mₑ. Two bands of one spin meet at the edge, to within 5 meV.", "The gap of these bands, 1.49 eV, is well under HSE06's, 3.06, so their edges may be other states than the real ones, or have other shapes.", "The magnetic cell is twice as large as the crystal's primitive cell. That folds the bands, so the next band can be the same one, brought from another wavevector.", "The remaining notes are on the crystal's structure and ground state.", "Without a U, the gap in r²SCAN of a compound with moments on an open d shell can be several times too narrow."], "on_the_method": {"known_error": "We have no test on magnets or on bands as narrow as its electrons' and holes', whose masses depend strongly on the functional, and whose real carriers often hop as small polarons."}}, "run_times": {"this_property": ["r²SCAN single point with band energies, 4 runs (24 atoms, 100 k-points, spin-polarised): from 17 s (bands at 24 k-points) to 90 s (bands at 320 k-points) on 16 vCPUs (AMD EPYC), summing to 3.3 min.", "BoltzTraP2, band interpolation and Boltzmann transport (24 atoms, 8 bands, 38 irreducible k-points): 4 s on 4 vCPUs (AMD EPYC).", "Together these used 54 vCPU-minutes."]}}